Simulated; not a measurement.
{"formula": "Y2ZrInO", "space_group": "P4/mmm", "property": "optical response and colour of a metal", "method": {"name": "r²SCAN", "program": "dft", "known_error": "In our tests on 21 metals, its reflectance near 633 nm missed the measured one by 4 percentage points in the median, but by 19 to 28 in copper, TiN and AuAl₂, and in an earlier test by 38 in VN."}, "notes": ["The spectrum is that of independent particles, without local fields or spin–orbit coupling. The free electrons' damping isn't calculated, but taken as 0.1 eV. The transitions between bands are smeared by 0.1 eV, and their lifetimes, which would smooth peaks and dips, are left out.", "A reflectance is a flat surface's at normal incidence, and the colour is that of its mirror reflection in daylight. They and ε are means over polarisations. The film is free-standing and has that mean ε, and the sunlight is AM1.5G. The sphere is far smaller than the wavelength, and a value for a range is a mean over photon energy.", "These are the figures of the magnetic order that is given, and can change much with that order. The plasma energy and colour can be far off if the moments are false.", "The lowest plasmon is taken as the first energy at which ε₁ rises through zero with an ε₂ under 2, or under 5 if that zero is sharp. The strongest peak of energy loss can lie far higher. Over 8 eV ε₁ often grazes zero, so the plasmon can be many eV wide, and another zero could have counted. Its energy hasn't been tested against measurement."], "caution": "The crystal's structure or ground state is in some doubt; see the notes after the results.", "structure": {"cell": {"a": 4.848, "c": 4.403}, "sites": [["Y", "2e", 0, 0.5, 0.5], ["Zr", "1a", 0, 0, 0], ["In", "1c", 0.5, 0.5, 0], ["O", "1b", 0, 0, 0.5]], "relaxed_in": "r²SCAN", "starting_structure": "a calculated one from the Alexandria database"}, "values": {"unscreened_plasma_energy_of_free_electrons_eV": 3.21, "polarisation_of_plasmon_and_onset": "none, as they are those of the mean ε", "lowest_plasmon_eV": 9.04, "interband_onset_eV": null, "reflectance_percent": {"450 nm": 55, "550 nm": 53, "633 nm": 57, "650 nm": 57}, "permittivity_at_633_nm": {"ε1": -1.7, "ε2": 23}, "interband_ε2": {"0.5 eV": 30, "0.75 eV": 35, "1 eV": 26, "1.25 eV": 23, "1.5 eV": 24, "2 eV": 22, "3 eV": 9.9, "5 eV": 6.9}, "plasmonic_quality_−ε1/ε2_at_633_nm": 0.07, "colour_CIELAB": {"L*": 79, "a*": 2, "b*": 0, "C*": 2}, "sunlight_absorbed_by_an_opaque_piece_percent": 45, "daylight_through_a_10_nm_film_percent": 24, "width_of_hyperbolic_range_eV": 0.0, "absorption_of_a_small_sphere_in_water_um2_per_um3": {"400 to 700 nm": 18, "700 to 1350 nm": 5.2}, "mean_interband_ε2_from_800_to_2500_nm": 28}, "ground_state": {"method": "r²SCAN", "program": "dft", "energy_above_hull_meV_per_atom": 141, "magnetic_order": "antiferromagnetic"}, "notes_on_the_results": {"notes": ["The mean ε₁ first rises through zero at 0.57 eV, but with an ε₂ of 37 that is too damped to count as a plasmon. The lowest zero that is sharp, or has little loss, is the plasmon at 9.04 eV.", "Up to 8 eV, the mean ε₂ of the transitions between bands has a local peak of 6.0 at 6.0 eV. It is already over 1 at 0.3 eV, the lowest energy that is looked at, so no onset is given. A clear window, in which it stays under 1 just above the plasmon, is looked for only where the plasmon lies under 5 eV.", "At 633 nm, by axis, ε is 0.75 + 23i across c and −6.6 + 23i along c. Depending on the polarisation, it reflects 55% across c and 62% along c, a contrast of 6 points by the unrounded values.", "The absorption of a small sphere of it in water has no strong, clear peak between 0.5 and 5 eV, but rises to 70 μm² per μm³ by 5 eV. The sphere's plasmon needs ε₁ near −3.5 and a small ε₂.", "From 5.18 eV to 5.90 eV, ε₁ is negative for one polarisation and positive for another, and that is the widest of several such stretches. But to count as hyperbolic it has to be larger in size than ε₂ in both, and no such range is 0.05 eV wide. Within that stretch it comes nearest at 5.55 eV, where ε is −0.85 + 4.6i across c and 0.97 + 5.5i along c.", "The remaining notes are on the crystal's structure and ground state.", "DFT often gives a metal weak moments that the real one lacks, so this one's may not be real."]}, "run_times": {"this_property": ["r²SCAN single point with independent-particle optics (10 atoms, 400 k-points, 200-point k-mesh for the optics, 144 bands, k·p interpolation between the k-points, spin-polarised): 2.2 min on 4 vCPUs (AMD EPYC)."]}}